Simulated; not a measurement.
{"formula": "Ti3PdPt2Zn2Al", "space_group": "Amm2", "property": "plasma frequency and Fermi velocity", "method": {"name": "r²SCAN", "program": "The DFT code and BoltzTraP2 26.3.1", "known_error": "In our tests on 28 metals, its plasma frequencies missed the measured ones by 13% in the median and were mostly too high, most of all in the magnets Fe and FeSn, at 1.7 and 2.6 times the measured."}, "notes": ["BoltzTraP2 interpolated the bands from 270 irreducible k-points. The sums over the Fermi surface are at 300 K, without spin–orbit coupling. The plasma frequency is Drude's, unscreened. All electrons are taken to have one mean free path λ, which isn't calculated. Correlations that make electrons heavier are left out.", "These are the figures of the magnetic order that is given, and can change much with that order.", "The remaining notes are on the crystal's structure and ground state.", "r²SCAN can give a metal moments that are too large, or that the real one lacks, and can choose the wrong order."], "caution": "The crystal's structure or ground state is in some doubt; see the notes after the results.", "structure": {"cell": {"a": 2.845, "b": 12.868, "c": 7.406}, "sites": [["Ti", "2a", 0, 0, 0], ["Ti", "4d", 0, 0.1908, 0.4517], ["Pd", "2a", 0, 0, 0.6308], ["Pt", "4e", 0.5, 0.1636, 0.1385], ["Zn", "4e", 0.5, 0.1475, 0.7814], ["Al", "2b", 0.5, 0, 0.3453]], "relaxed_in": "r²SCAN", "starting_structure": "a calculated one from the Open Quantum Materials Database"}, "values": {"plasma_frequency_eV": 2.38, "rms_fermi_velocity_1e5_m_per_s": 3.15, "resistivity_times_mean_free_path_1e-16_ohm_m2": 28.8, "lowest_plasma_frequency_eV": 1.76, "highest_plasma_frequency_eV": 3.17, "resistivity_times_mean_free_path_along_best_axis_1e-16_ohm_m2": 16.1, "resistivity_times_mean_free_path_along_worst_axis_1e-16_ohm_m2": 52.2, "spin_polarisation_of_current_percent": 10}, "ground_state": {"method": "r²SCAN", "program": "dft", "energy_above_hull_meV_per_atom": 1, "magnetic_order": "ferrimagnetic", "kind_of_order_is_decided_in_this_method": false}, "notes_on_the_results": {"notes": ["The plasma frequency is 3.17 eV along a, 1.95 along b and 1.76 along c, with a root mean square of 2.38.", "The resistivity times λ is 16.1 × 10⁻¹⁶ Ω m² along a, 43.4 along b and 52.2 along c, with a harmonic mean of 28.8.", "The mean plasma frequency is 1.76 eV for the majority spin and 1.59 eV for the minority spin, which add in squares. In these sums the two spins have 0.19 and 0.14 states per eV and atom, with root-mean-square velocities of 3.09 and 3.22 × 10⁵ m/s. With one relaxation time, the current's spin polarisation is 10%, in favour of the majority spin.", "The remaining notes are on the crystal's structure and ground state.", "The magnetic order is undecided, since the lowest states are too close to rank with confidence."]}, "run_times": {"this_property": ["r²SCAN single point with band energies, 3 runs (9 atoms, 720 k-points, spin-polarised): from 30 s (bands at 98 k-points) to 54 s (bands at 320 k-points) on 16 vCPUs (AMD EPYC), summing to 2.1 min.", "BoltzTraP2, band interpolation and Boltzmann transport, 2 runs (9 atoms, 14 bands): 5 s (98 irreducible k-points) and 7 s (270 irreducible k-points) on 4 vCPUs (AMD EPYC).", "Together these used 35 vCPU-minutes."]}}